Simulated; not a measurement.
{"formula": "Cr2IrC", "space_group": "R3m", "property": "optical response and colour of a metal", "method": {"name": "r²SCAN", "program": "dft", "known_error": "In our tests on 21 metals, its reflectance near 633 nm missed the measured one by 4 percentage points in the median, but by 19 to 28 in copper, TiN and AuAl₂, and in an earlier test by 38 in VN."}, "notes": ["The spectrum is that of independent particles, without local fields or spin–orbit coupling. The free electrons' damping isn't calculated, but taken as 0.1 eV. The transitions between bands are smeared by 0.1 eV, and their lifetimes, which would smooth peaks and dips, are left out.", "A reflectance is a flat surface's at normal incidence, and the colour is that of its mirror reflection in daylight. They and ε are means over polarisations. The film is free-standing and has that mean ε, and the sunlight is AM1.5G. The sphere is far smaller than the wavelength, and a value for a range is a mean over photon energy.", "These are the figures of the magnetic order that is given, and can change much with that order. The plasma energy and colour can be far off if the moments are false. Its magnetic order, with its orbitals, has less symmetry than the structure, and so adds to any difference between polarisations. Domains, or warmth, would average that part out.", "The lowest plasmon is taken as the first energy at which ε₁ rises through zero with an ε₂ under 2, or under 5 if that zero is sharp. The strongest peak of energy loss can lie far higher. Over 8 eV ε₁ often grazes zero, so the plasmon can be many eV wide, and another zero could have counted. Its energy hasn't been tested against measurement.", "The remaining notes are on the crystal's structure and ground state.", "r²SCAN puts the magnetic metals Cr, Fe and Co too low in energy beside many of their compounds, so one that has been made can seem unstable, most of all where that element is among its competing phases.", "r²SCAN can give a metal moments that are too large, or that the real one lacks, and can choose the wrong order."], "caution": "The crystal's structure or ground state is in some doubt; see the notes after the results.", "structure": {"cell": {"a": 2.774, "c": 19.538}, "sites": [["Cr", "3a", 0, 0, 0], ["Cr", "3a", 0, 0, 0.2169], ["Ir", "3a", 0, 0, 0.4434], ["C", "3a", 0, 0, 0.6056]], "relaxed_in": "r²SCAN", "starting_structure": "a calculated one from the Alexandria database"}, "values": {"unscreened_plasma_energy_of_free_electrons_eV": 3.81, "polarisation_of_plasmon_and_onset": "across c", "lowest_plasmon_eV": 12.19, "interband_onset_eV": null, "reflectance_percent": {"450 nm": 67, "550 nm": 67, "633 nm": 63, "650 nm": 63}, "permittivity_at_633_nm": {"ε1": 4.4, "ε2": 42}, "interband_ε2": {"0.5 eV": 98, "0.75 eV": 58, "1 eV": 50, "1.25 eV": 48, "1.5 eV": 43, "2 eV": 42, "3 eV": 18, "5 eV": 10}, "colour_CIELAB": {"L*": 85, "a*": -2, "b*": 0, "C*": 2}, "sunlight_absorbed_by_an_opaque_piece_percent": 34, "daylight_through_a_10_nm_film_percent": 9, "width_of_hyperbolic_range_eV": null, "absorption_of_a_small_sphere_in_water_um2_per_um3": {"400 to 700 nm": 8.6, "700 to 1350 nm": 3.0}, "mean_interband_ε2_from_800_to_2500_nm": 55}, "ground_state": {"method": "r²SCAN", "program": "dft", "energy_above_hull_meV_per_atom": 57, "magnetic_order": "antiferromagnetic"}, "notes_on_the_results": {"notes": ["The free electrons' plasma energy is 3.81 eV (4.3 across c and 2.6 along c). The plasmon is given for light polarised across c, where the crystal conducts best. That polarisation's ε₁ first rises through zero at 1.03 eV, but with an ε₂ of 48 that is too damped to count as a plasmon. The lowest zero that is sharp, or has little loss, is the plasmon at 12.19 eV.", "For light polarised across c, the ε₂ of the transitions between bands is already over 1 at 0.3 eV, the lowest energy that is looked at, so no onset is given. A clear window, in which it stays under 1 just above the plasmon, is looked for only where the plasmon lies under 5 eV.", "At 633 nm, depending on the polarisation, the reflectance runs from 61 to 65%, a contrast of 4 points.", "The absorption of a small sphere of it in water has no strong, clear peak between 0.5 and 5 eV, but rises to 53 μm² per μm³ by 5 eV. The sphere's plasmon needs ε₁ near −3.5 and a small ε₂.", "From 0.3 eV, the lowest energy that is looked at, to 1.07 eV, ε₁ is negative for one polarisation and positive for another, and that is the widest of several such stretches. But to count as hyperbolic it has to be larger in size than ε₂ in both, and no such range is 0.05 eV wide. Within that stretch it comes nearest at 0.74 eV, where ε is −13 + 62i across c and 14 + 62i along c.", "The order of its spins splits polarisations that the structure makes alike, so its contrast between polarisations and any hyperbolic range may owe something to that order, and aren't given as values.", "The remaining notes are on the crystal's structure and ground state.", "In its magnetic order, a distortion shifts atoms by up to 0.02 Å, which is averaged out in the structure that is given."]}, "run_times": {"this_property": ["r²SCAN single point with independent-particle optics (8 atoms, 3,136 k-points, 112 bands, k·p interpolation between the k-points, spin-polarised): 4.8 min on 16 vCPUs (AMD EPYC)."]}}